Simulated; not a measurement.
{"formula": "Ag2BiGeTe4", "space_group": "I-42m", "property": "relaxed structure and formation energy", "method": {"name": "r²SCAN+rVV10", "program": "dft"}, "notes": ["A learned potential took the relaxation's first steps, and DFT finished it. No distortion of lower symmetry was looked for, except any that an order of spins or orbitals brings, so the crystal may be unstable against one.", "The values with spin–orbit coupling rest on a further run, with no atom moved. All the others leave it out.", "The hull is built from a list of measured and predicted phases of these elements, in the same method. Most of those were relaxed by a learned potential and then loosely by DFT, which in a few left the potential's cell as it was.", "In our tests the cohesive energies of 22 transition metals missed by 0.4 eV per atom on average, and a compound carries its elements' errors in proportion.", "Without spin–orbit coupling, which lowers free atoms of Tl, Pb, Bi and Po, the cohesive energy is too high.", "The states at the Fermi level are averaged over about 0.1 eV.", "Our list of phases has no other structure of this formula, so none was compared."], "values": {"formation_energy_eV_per_atom": -0.014, "energy_above_hull_meV_per_atom": 135, "cohesive_energy_eV_per_atom": 2.88, "band_gap_eV": 0.0, "states_at_fermi_level_per_eV_per_atom": 0.3, "unenhanced_sommerfeld_coefficient_mJ_per_K2_per_mol_of_atoms": 0.71, "density_g_per_cm3": 6.28, "volume_Å3_per_atom": 33.32, "magnetic_order": "none", "formation_energy_with_spin_orbit_eV_per_atom": -0.011, "band_gap_with_spin_orbit_eV": 0.0, "states_at_fermi_level_with_spin_orbit_per_eV_per_atom": 0.29, "dimensions_of_bonding": 3, "is_polar": false, "nearest_neighbours_Å": {"Ge–Te": 2.63, "Ag–Te": 2.79, "Bi–Te": 3.06}, "neighbours": {"Ag": "4 Te at 2.79 Å [AgTe₄ tetrahedron, angles 104 to 122°]", "Bi": "4 Te at 3.06 Å [BiTe₄ tetrahedron, angles 104 to 122°]", "Ge": "4 Te at 2.63 Å [GeTe₄ tetrahedron]", "Te": "1 Ge at 2.63 Å, 2 Ag at 2.79 Å and 1 Bi at 3.06 Å"}, "lowest_mixture_of_other_formulas": [{"formula": "BiGeTe3", "space_group": "P-31m", "share_of_atoms": 0.625, "formation_energy_eV_per_atom": -0.189, "structure_is_by_analogy": true}, {"formula": "Ag2Te", "space_group": "P2_1/c", "share_of_atoms": 0.375, "formation_energy_eV_per_atom": -0.081, "structure_is_from": "the Materials Project"}], "energy_above_that_mixture_meV_per_atom": 135}, "structure": {"cell": {"a": 6.857, "c": 11.338}, "sites": [["Ag", "4d", 0, 0.5, 0.25], ["Bi", "2a", 0, 0, 0], ["Ge", "2b", 0, 0, 0.5], ["Te", "8i", 0.2239, 0.2239, 0.3694]], "relaxed_in": "r²SCAN+rVV10", "before_relaxation": {"source": "a calculated one from the Alexandria database", "space_group": "I-42m", "cell": {"a": 6.862, "c": 12.01}, "sites": [["Ag", "4d", 0, 0.5, 0.25], ["Bi", "2a", 0, 0, 0], ["Ge", "2b", 0, 0, 0.5], ["Te", "8i", 0.2271, 0.2271, 0.369]]}}, "notes_on_the_results": {"notes": ["Through its 4 Te, Ag shares corners with 4 Ag (Ag–Te–Ag 121°), 4 Bi and 4 Ge. Through its 4 Te, Bi shares corners with 8 Ag and 4 Ge. Through its 4 Te, Ge shares corners with 8 Ag and 4 Bi.", "The formation energy is relative to fcc Ag, rhombohedral Bi, diamond Ge and trigonal Te.", "No lower state came from starting with parallel or opposed spins."], "on_the_method": {"known_error": "On compounds with a large volume per atom in our tests, it missed measured formation enthalpies by 0.06 eV per atom and volumes by 1.7% on average. Its competing phases and elements may have used any of our builds. Put on one zero, their energies agreed within 0.13 meV per atom in nine of ten, but about one magnetic run in fifty ended in another state."}}, "run_times": {"relaxation_and_ground_state": ["The learned potential PET-MAD, first guess at the structure, which DFT may not use (8 atoms): 14 s on 4 vCPUs (AMD EPYC).", "r²SCAN+rVV10 single point, 7 runs (8 atoms): from 9 s (5×5×5 k-mesh, light settings) to 18 s (5×5×5 k-mesh, spin-polarised, light settings) on 4 vCPUs (AMD EPYC), summing to 99 s.", "r²SCAN+rVV10 single point, 2 runs (16 atoms, 64 k-points, spin-polarised, light settings): 17 to 21 s each on 16 vCPUs (AMD EPYC).", "r²SCAN+rVV10 relaxation (8 atoms, 144 k-points, 6 steps): 16 s on 16 vCPUs (AMD EPYC).", "r²SCAN+rVV10 single point with band energies (8 atoms, 200 k-points, bands at 90 k-points): 12 s on 16 vCPUs (AMD EPYC).", "r²SCAN+rVV10 single point with density of states (8 atoms, 75 k-points, 600-point k-mesh for the density of states): 21 s on 4 vCPUs (AMD EPYC).", "r²SCAN+rVV10+SOC single point with density of states (8 atoms, 75 k-points, 600-point k-mesh for the density of states): 26 s on 16 vCPUs (AMD EPYC).", "Together these used 33 vCPU-minutes."]}}